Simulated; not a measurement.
{"material": "amorphous Al₀.₈Ti₀.₂O₁.₆ on Si₃Ge", "family": "amorphous insulators on silicon, germanium and other cubic channels", "design": {"channel": "Si3Ge", "host": "Al", "guest": "Ti", "share": 0.2, "nitrogen": 0}, "what": "one periodic stack of amorphous Al₀.₈Ti₀.₂O₁.₆ and Si₃Ge(001), with two interfaces", "formula": "Al40Ti10Ge24O96Si64", "method": "A stack is periodic, with two abrupt interfaces on Si₃Ge(001), and has no native oxide, interlayer, hydrogen or fixed charge. The insulator has just enough extra anions to take the electrons of the faces' cut bonds. The channel is an unstrained, ordered cell of eight atoms, and not a random alloy. The insulator was melted and quenched between the faces by the learned potential PET-MAD, with every mass set to 25 u, under restraints that keep the channel whole, its back bonds free of anions, the anions apart and the film unpolarised. Then r²SCAN relaxed it for up to about eight steps at one k-point, with the channel's inner planes held, and lined up the two sides by the potentials at their atoms. The insulator's edges are medians over 6 cells of the glass alone, which PET-MAD quenched and r²SCAN relaxed. They are from PBE0 with 1/ε∞ of exact exchange, in one snapshot of PET-MAD's zero-point and 300 K vibrations. The channel's edges are HSE06's at r²SCAN's lattice, with the valence edge raised as spin–orbit coupling raises r²SCAN's. The code is our DFT code, but for the channel's lattice and spin–orbit shift and the glass's ε∞, which are VASP's.", "check_against_measurements": {"summary": "This method failed its check, against internal photoemission from one group on 12 channels and photoemission from seven groups on silicon. Between channels, a change in the insulator's conduction edge over the channel's valence edge was 0.68 eV off (root mean square), where 0.5 was allowed and predicting no change gives 0.70. A change of insulator was 0.69 eV off for electrons, against 0.64, and 0.87 for holes, against 0.92. Without silica, both were about twice as far off as predicting no change. Against internal photoemission, the conduction edges of insulators other than silica lay 0.5 eV too low on silicon, on average, and 0.5 eV too high on germanium. Barriers for holes were 0.7 eV too high on average, and Al₂O₃'s and HfO₂'s on silicon 0.9 to 2.3 eV too high. Nine of the alloy channels weren't compared, SiGe among them. The channel's gap, which the barrier for electrons subtracts, is unchecked, as are the density, the permittivity and the bonds.", "properties": {}}, "caveats": ["The potential feels no long-range field, and it sets where the ions near the interface end up, and so the interface's dipole. Melting eight pairs again in r²SCAN moved their mean barriers by up to 0.7 eV, and the standard errors leave that out.", "A stack has a gap if r²SCAN gives it over 0.3 eV at its one k-point. The others are averaged in, and the mean is unsound if they are the majority.", "By our own rule, a cell is partly crystallised if its cations' strongest Bragg peak is over half a perfect crystal's. Glassy ones have 0.15 to 0.4 of it, and some lie between.", "The hybrid's gaps of these glasses can miss those of real films by about 2 eV either way. Silica's is 9.9 eV against a measured 8.9 (Afanas'ev and Stesmans, 2000)."], "against_photoemission": "This very pair wasn't compared. In the check's Al₂O₃ on Si, the insulator's conduction edge over the channel's valence edge is 1.37 eV below the median of 4 series of measurements (whose values span 0.6 eV), and the barrier for holes is 1.87 eV above the median of 6 series of measurements (whose values span 1.0 eV). This design may miss by another amount.", "this_stack": {"electron_barrier_ev": null, "hole_barrier_ev": null, "r2scan_gap_at_one_k_point_ev": 0.045}, "mean_of_all_stacks": {"electron_barrier_ev": null, "hole_barrier_ev": null, "percent_with_a_gap": 20.0}, "partly_crystallised": false, "strongest_bragg_peak_of_the_cations": 0.229, "mean_atom_of_the_channel_faces": {"bonds_to_insulator_anions": 2.125, "bonds_to_insulator_cations": 0.062, "bonds_along_the_face": 0.0, "share_with_under_four_bonds": 0.0}, "largest_force_left_ev_angstrom": 0.089, "quench_ps": 13.8, "structure_from_learned_potential": {"lattice_angstrom": [[10.99, 0.0, 0.0], [0.0, 10.99, 0.0], [0.0, 0.0, 30.862]], "sites_fractional": [["Si", 0.9672, 0.971, 0.4425], ["Si", 0.2667, 0.2872, 0.4482], ["Si", 0.9664, 0.4772, 0.4399], ["Si", 0.2668, 0.771, 0.4498], ["Si", 0.4642, 0.9892, 0.4503], ["Si", 0.756, 0.2766, 0.4392], ["Si", 0.4817, 0.4837, 0.4441], ["Si", 0.7553, 0.7682, 0.4456], ["Ge", 0.1219, 0.3765, 0.4007], ["Si", 0.3664, 0.1328, 0.4048], ["Ge", 0.1202, 0.8677, 0.4027], ["Si", 0.3734, 0.6308, 0.4037], ["Ge", 0.6125, 0.3762, 0.3965], ["Si", 0.8697, 0.1251, 0.4018], ["Ge", 0.6095, 0.8794, 0.4046], ["Si", 0.8645, 0.6268, 0.4004], ["Si", 0.9985, 0.2459, 0.3567], ["Ge", 0.2466, 0.0012, 0.3581], ["Si", 0.997, 0.7461, 0.3564], ["Ge", 0.2504, 0.5051, 0.3568], ["Si", 0.4928, 0.2426, 0.3557], ["Ge", 0.7449, 0.9992, 0.3571], ["Si", 0.4975, 0.7485, 0.3573], ["Ge", 0.746, 0.5013, 0.3543], ["Si", 0.1236, 0.1264, 0.3116], ["Si", 0.3764, 0.3736, 0.3116], ["Si", 0.1236, 0.6264, 0.3116], ["Si", 0.3764, 0.8736, 0.3116], ["Si", 0.6236, 0.1264, 0.3116], ["Si", 0.8764, 0.3736, 0.3116], ["Si", 0.6236, 0.6264, 0.3116], ["Si", 0.8764, 0.8736, 0.3116], ["Si", 0.9986, 0.0014, 0.2681], ["Si", 0.2514, 0.2486, 0.2681], ["Si", 0.9986, 0.5014, 0.2681], ["Si", 0.2514, 0.7486, 0.2681], ["Si", 0.4986, 0.0014, 0.2681], ["Si", 0.7514, 0.2486, 0.2681], ["Si", 0.4986, 0.5014, 0.2681], ["Si", 0.7514, 0.7486, 0.2681], ["Ge", 0.1236, 0.3736, 0.2236], ["Si", 0.3764, 0.1264, 0.2236], ["Ge", 0.1236, 0.8736, 0.2236], ["Si", 0.3764, 0.6264, 0.2236], ["Ge", 0.6236, 0.3736, 0.2236], ["Si", 0.8764, 0.1264, 0.2236], ["Ge", 0.6236, 0.8736, 0.2236], ["Si", 0.8764, 0.6264, 0.2236], ["Si", 0.9986, 0.2486, 0.1781], ["Ge", 0.2514, 0.0014, 0.1781], ["Si", 0.9986, 0.7486, 0.1781], ["Ge", 0.2514, 0.5014, 0.1781], ["Si", 0.4986, 0.2486, 0.1781], ["Ge", 0.7514, 0.0014, 0.1781], ["Si", 0.4986, 0.7486, 0.1781], ["Ge", 0.7514, 0.5014, 0.1781], ["Si", 0.1236, 0.1264, 0.1335], ["Si", 0.3764, 0.3736, 0.1335], ["Si", 0.1236, 0.6264, 0.1335], ["Si", 0.3764, 0.8736, 0.1335], ["Si", 0.6236, 0.1264, 0.1335], ["Si", 0.8764, 0.3736, 0.1335], ["Si", 0.6236, 0.6264, 0.1335], ["Si", 0.8764, 0.8736, 0.1335], ["Si", 0.003, 0.9958, 0.0902], ["Si", 0.2579, 0.2479, 0.0875], ["Si", 0.0027, 0.4921, 0.0866], ["Si", 0.2595, 0.7431, 0.0901], ["Si", 0.5042, 0.9972, 0.0901], ["Si", 0.7557, 0.2481, 0.0886], ["Si", 0.5, 0.4987, 0.0872], ["Si", 0.7597, 0.7414, 0.0902], ["Ge", 0.1283, 0.3621, 0.0397], ["Si", 0.3956, 0.1304, 0.0435], ["Ge", 0.1288, 0.8623, 0.0474], ["Si", 0.3841, 0.6304, 0.0412], ["Ge", 0.6257, 0.3693, 0.0421], ["Si", 0.8849, 0.1214, 0.0455], ["Ge", 0.6112, 0.8471, 0.049], ["Si", 0.8786, 0.6184, 0.0415], ["Si", 0.0093, 0.2254, 0.9946], ["Ge", 0.2559, 0.003, 0.0062], ["Si", 0.0245, 0.7247, 0.0005], ["Ge", 0.2365, 0.5192, 0.9958], ["Si", 0.5378, 0.2234, 0.993], ["Ge", 0.7344, 0.9946, 0.01], ["Si", 0.4984, 0.7268, 0.9836], ["Ge", 0.7226, 0.5185, 0.9925], ["O", 0.7946, 0.9853, 0.8787], ["Al", 0.1104, 0.9903, 0.8456], ["Al", 0.265, 0.1964, 0.8433], ["O", 0.5107, 0.2903, 0.9473], ["Al", 0.0043, 0.9735, 0.5424], ["Al", 0.6131, 0.3631, 0.9113], ["Al", 0.2135, 0.6041, 0.6389], ["O", 0.0699, 0.6948, 0.6399], ["O", 0.9663, 0.2572, 0.6402], ["O", 0.4863, 0.7438, 0.6391], ["O", 0.8511, 0.1857, 0.8105], ["O", 0.2112, 0.67, 0.6987], ["Ti", 0.8266, 0.2267, 0.6679], ["O", 0.0135, 0.667, 0.5578], ["O", 0.8923, 0.0832, 0.6885], ["O", 0.5619, 0.5382, 0.4835], ["Al", 0.4837, 0.7903, 0.5854], ["O", 0.2805, 0.4905, 0.7633], ["Al", 0.8862, 0.5783, 0.7625], ["O", 0.7822, 0.9351, 0.7762], ["O", 0.7359, 0.4411, 0.9389], ["Al", 0.1733, 0.1645, 0.756], ["Al", 0.9276, 0.8718, 0.7714], ["Al", 0.9407, 0.5413, 0.5359], ["O", 0.9404, 0.7138, 0.7885], ["O", 0.9942, 0.1855, 0.9402], ["Al", 0.6117, 0.2377, 0.722], ["Al", 0.2593, 0.4872, 0.8231], ["Al", 0.8092, 0.0335, 0.8247], ["Ti", 0.8937, 0.2838, 0.7697], ["O", 0.3985, 0.949, 0.6861], ["O", 0.0045, 0.5321, 0.4861], ["O", 0.7302, 0.2164, 0.912], ["O", 0.9826, 0.9137, 0.6342], ["O", 0.5557, 0.5864, 0.7914], ["O", 0.65, 0.2261, 0.661], ["Al", 0.2246, 0.9851, 0.5838], ["O", 0.8268, 0.6916, 0.6324], ["O", 0.1979, 0.3096, 0.5862], ["O", 0.3116, 0.0962, 0.5535], ["O", 0.324, 0.6119, 0.8582], ["O", 0.5209, 0.5028, 0.892], ["Al", 0.5072, 0.7443, 0.777], ["Ti", 0.3119, 0.0831, 0.6813], ["O", 0.9591, 0.8034, 0.9633], ["O", 0.1235, 0.8711, 0.5623], ["O", 0.637, 0.0723, 0.8217], ["O", 0.535, 0.8802, 0.8064], ["O", 0.0075, 0.8576, 0.7193], ["Al", 0.4013, 0.3542, 0.7583], ["O", 0.1506, 0.4492, 0.6455], ["O", 0.9589, 0.4192, 0.5723], ["O", 0.3647, 0.881, 0.4608], ["Ti", 0.9513, 0.769, 0.6043], ["Al", 0.539, 0.2488, 0.6203], ["Al", 0.2897, 0.3626, 0.6311], ["O", 0.2974, 0.487, 0.944], ["O", 0.3688, 0.8983, 0.5773], ["O", 0.0413, 0.961, 0.9005], ["O", 0.3858, 0.2345, 0.645], ["O", 0.8614, 0.8689, 0.4539], ["O", 0.9075, 0.3418, 0.984], ["O", 0.1985, 0.2492, 0.492], ["Al", 0.3063, 0.633, 0.7419], ["Al", 0.0305, 0.4229, 0.8401], ["Al", 0.7968, 0.4055, 0.5847], ["O", 0.2031, 0.0341, 0.639], ["Al", 0.562, 0.2144, 0.8243], ["O", 0.1033, 0.5657, 0.8335], ["O", 0.0389, 0.2466, 0.7501], ["O", 0.5447, 0.9952, 0.9039], ["O", 0.4184, 0.7176, 0.9352], ["Al", 0.3002, 0.7675, 0.8403], ["O", 0.7589, 0.036, 0.5202], ["O", 0.7745, 0.5288, 0.5455], ["O", 0.4917, 0.8754, 0.9788], ["O", 0.1935, 0.0922, 0.8053], ["O", 0.544, 0.2721, 0.773], ["O", 0.1881, 0.1148, 0.8823], ["O", 0.6258, 0.5717, 0.6696], ["Ti", 0.8673, 0.3109, 0.9275], ["O", 0.2185, 0.7157, 0.4948], ["O", 0.9208, 0.7478, 0.8775], ["O", 0.4215, 0.1438, 0.8415], ["O", 0.7431, 0.5597, 0.7364], ["O", 0.712, 0.7462, 0.4999], ["O", 0.2766, 0.9733, 0.948], ["O", 0.5094, 0.0417, 0.4971], ["Al", 0.6262, 0.9651, 0.7644], ["O", 0.4536, 0.6602, 0.7205], ["Al", 0.4164, 0.8997, 0.9277], ["O", 0.5604, 0.4047, 0.6034], ["O", 0.9496, 0.5994, 0.7097], ["O", 0.3086, 0.2315, 0.7359], ["Al", 0.5316, 0.4745, 0.8355], ["O", 0.5996, 0.0813, 0.7281], ["O", 0.8084, 0.4325, 0.6419], ["O", 0.5912, 0.891, 0.5621], ["O", 0.6811, 0.2525, 0.4839], ["O", 0.2598, 0.6565, 0.5876], ["O", 0.5882, 0.8279, 0.7324], ["O", 0.3637, 0.5064, 0.6404], ["Al", 0.4971, 0.9875, 0.8488], ["Ti", 0.6764, 0.1671, 0.5336], ["Al", 0.057, 0.3586, 0.6112], ["O", 0.9253, 0.4439, 0.7928], ["O", 0.0822, 0.0966, 0.5653], ["Al", 0.6906, 0.056, 0.9206], ["O", 0.5452, 0.6429, 0.5684], ["O", 0.3402, 0.7399, 0.7845], ["O", 0.7784, 0.9552, 0.9549], ["O", 0.1353, 0.1105, 0.9882], ["Al", 0.4571, 0.0206, 0.5514], ["O", 0.9437, 0.3844, 0.8831], ["O", 0.6318, 0.1087, 0.9812], ["O", 0.3764, 0.3856, 0.4594], ["Al", 0.1928, 0.1976, 0.5443], ["O", 0.3744, 0.8833, 0.8691], ["O", 0.1683, 0.0522, 0.7153], ["O", 0.6168, 0.6389, 0.9754], ["O", 0.5435, 0.1449, 0.5757], ["Ti", 0.0314, 0.0003, 0.6787], ["O", 0.7794, 0.287, 0.724], ["O", 0.6205, 0.343, 0.8516], ["Al", 0.5796, 0.5445, 0.7285], ["Al", 0.0553, 0.7135, 0.6963], ["Al", 0.7321, 0.885, 0.5353], ["Al", 0.1241, 0.073, 0.9317], ["Ti", 0.9016, 0.8755, 0.9137], ["O", 0.5084, 0.4048, 0.7164], ["O", 0.9753, 0.9704, 0.8132], ["Ti", 0.5166, 0.554, 0.6233], ["O", 0.0196, 0.0084, 0.4887], ["O", 0.8632, 0.3741, 0.4509], ["O", 0.3984, 0.3952, 0.8186], ["Ti", 0.7973, 0.571, 0.6726], ["O", 0.1491, 0.8217, 0.8378], ["O", 0.1227, 0.6312, 0.9795], ["O", 0.1768, 0.3433, 0.8347], ["Al", 0.1693, 0.72, 0.548], ["Al", 0.4836, 0.8093, 0.6901], ["Al", 0.0292, 0.7105, 0.8393], ["O", 0.7574, 0.2576, 0.5736], ["Al", 0.6431, 0.6068, 0.5239], ["Al", 0.3883, 0.575, 0.9112], ["O", 0.8795, 0.8726, 0.5587]]}, "structure_after_r2scan": {"lattice_angstrom": [[10.99, 0.0, 0.0], [0.0, 10.99, 0.0], [0.0, 0.0, 30.862]], "sites_fractional": [["Si", 0.9699, 0.9752, 0.4438], ["Si", 0.2708, 0.2902, 0.449], ["Si", 0.9713, 0.4803, 0.4412], ["Si", 0.2703, 0.7719, 0.4498], ["Si", 0.4693, 0.9866, 0.4489], ["Si", 0.7616, 0.2803, 0.4419], ["Si", 0.4845, 0.4859, 0.4448], ["Si", 0.7619, 0.7717, 0.4459], ["Ge", 0.1243, 0.3778, 0.4015], ["Si", 0.3697, 0.1341, 0.4059], ["Ge", 0.1206, 0.869, 0.4036], ["Si", 0.376, 0.632, 0.4041], ["Ge", 0.6158, 0.3756, 0.3983], ["Si", 0.8715, 0.1278, 0.4033], ["Ge", 0.6132, 0.8773, 0.4042], ["Si", 0.8689, 0.6283, 0.4014], ["Si", 0.9997, 0.2476, 0.357], ["Ge", 0.2486, 0.0028, 0.3583], ["Si", 0.9986, 0.7478, 0.3563], ["Ge", 0.2524, 0.5061, 0.3567], ["Si", 0.4947, 0.2441, 0.356], ["Ge", 0.748, 0.0011, 0.3573], ["Si", 0.4984, 0.7482, 0.3567], ["Ge", 0.7478, 0.5024, 0.355], ["Si", 0.1236, 0.1264, 0.3116], ["Si", 0.3764, 0.3736, 0.3116], ["Si", 0.1236, 0.6264, 0.3116], ["Si", 0.3764, 0.8736, 0.3116], ["Si", 0.6236, 0.1264, 0.3116], ["Si", 0.8764, 0.3736, 0.3116], ["Si", 0.6236, 0.6264, 0.3116], ["Si", 0.8764, 0.8736, 0.3116], ["Si", 0.9986, 0.0014, 0.2681], ["Si", 0.2514, 0.2486, 0.2681], ["Si", 0.9986, 0.5014, 0.2681], ["Si", 0.2514, 0.7486, 0.2681], ["Si", 0.4986, 0.0014, 0.2681], ["Si", 0.7514, 0.2486, 0.2681], ["Si", 0.4986, 0.5014, 0.2681], ["Si", 0.7514, 0.7486, 0.2681], ["Ge", 0.1236, 0.3736, 0.2236], ["Si", 0.3764, 0.1264, 0.2236], ["Ge", 0.1236, 0.8736, 0.2236], ["Si", 0.3764, 0.6264, 0.2236], ["Ge", 0.6236, 0.3736, 0.2236], ["Si", 0.8764, 0.1264, 0.2236], ["Ge", 0.6236, 0.8736, 0.2236], ["Si", 0.8764, 0.6264, 0.2236], ["Si", 0.9986, 0.2486, 0.1781], ["Ge", 0.2514, 0.0014, 0.1781], ["Si", 0.9986, 0.7486, 0.1781], ["Ge", 0.2514, 0.5014, 0.1781], ["Si", 0.4986, 0.2486, 0.1781], ["Ge", 0.7514, 0.0014, 0.1781], ["Si", 0.4986, 0.7486, 0.1781], ["Ge", 0.7514, 0.5014, 0.1781], ["Si", 0.1236, 0.1264, 0.1335], ["Si", 0.3764, 0.3736, 0.1335], ["Si", 0.1236, 0.6264, 0.1335], ["Si", 0.3764, 0.8736, 0.1335], ["Si", 0.6236, 0.1264, 0.1335], ["Si", 0.8764, 0.3736, 0.1335], ["Si", 0.6236, 0.6264, 0.1335], ["Si", 0.8764, 0.8736, 0.1335], ["Si", 0.0014, 0.9973, 0.0905], ["Si", 0.2553, 0.2496, 0.0878], ["Si", 0.0007, 0.4926, 0.0869], ["Si", 0.256, 0.7464, 0.0905], ["Si", 0.5016, 0.9987, 0.0905], ["Si", 0.7543, 0.2498, 0.0891], ["Si", 0.4978, 0.5002, 0.0879], ["Si", 0.7581, 0.7413, 0.0909], ["Ge", 0.1247, 0.3629, 0.0397], ["Si", 0.3906, 0.1306, 0.0439], ["Ge", 0.1249, 0.865, 0.0472], ["Si", 0.3795, 0.6321, 0.0427], ["Ge", 0.6228, 0.3707, 0.0431], ["Si", 0.8821, 0.1228, 0.0461], ["Ge", 0.6126, 0.8514, 0.0501], ["Si", 0.8747, 0.6189, 0.0424], ["Si", 0.0034, 0.2264, 0.9952], ["Ge", 0.2498, 0.0064, 0.0064], ["Si", 0.0183, 0.7269, 0.002], ["Ge", 0.232, 0.5233, 0.998], ["Si", 0.5329, 0.2251, 0.9952], ["Ge", 0.7315, 0.9985, 0.0112], ["Si", 0.492, 0.7329, 0.9872], ["Ge", 0.7162, 0.5226, 0.9946], ["O", 0.7868, 0.9875, 0.8803], ["Al", 0.0996, 0.99, 0.8459], ["Al", 0.2526, 0.1933, 0.8411], ["O", 0.5044, 0.2929, 0.9497], ["Al", 0.0159, 0.9749, 0.5427], ["Al", 0.6045, 0.3674, 0.9134], ["Al", 0.2103, 0.6042, 0.6404], ["O", 0.0675, 0.6946, 0.6417], ["O", 0.9701, 0.2569, 0.6438], ["O", 0.4909, 0.752, 0.639], ["O", 0.8406, 0.1889, 0.8119], ["O", 0.2062, 0.6726, 0.7007], ["Ti", 0.8181, 0.2348, 0.6657], ["O", 0.0147, 0.6685, 0.5597], ["O", 0.8626, 0.081, 0.687], ["O", 0.5646, 0.539, 0.4849], ["Al", 0.5022, 0.7976, 0.5851], ["O", 0.2756, 0.4957, 0.7654], ["Al", 0.8794, 0.579, 0.7633], ["O", 0.7708, 0.9393, 0.7782], ["O", 0.7286, 0.444, 0.9411], ["Al", 0.1651, 0.1647, 0.7532], ["Al", 0.9136, 0.8705, 0.7746], ["Al", 0.9463, 0.5409, 0.537], ["O", 0.9286, 0.7135, 0.7912], ["O", 0.9853, 0.1863, 0.941], ["Al", 0.6038, 0.2426, 0.7227], ["Al", 0.2529, 0.4893, 0.8245], ["Al", 0.7975, 0.0374, 0.8264], ["Ti", 0.8828, 0.2842, 0.7698], ["O", 0.3904, 0.9393, 0.695], ["O", 0.0123, 0.5333, 0.4877], ["O", 0.7235, 0.2183, 0.9142], ["O", 0.9947, 0.9192, 0.6363], ["O", 0.5518, 0.591, 0.7938], ["O", 0.6405, 0.2328, 0.6625], ["Al", 0.2409, 0.9822, 0.5779], ["O", 0.8271, 0.701, 0.634], ["O", 0.2036, 0.3083, 0.5884], ["O", 0.3237, 0.0972, 0.5482], ["O", 0.3153, 0.6149, 0.8601], ["O", 0.5144, 0.5076, 0.8941], ["Al", 0.5033, 0.7467, 0.7783], ["Ti", 0.3171, 0.0768, 0.6798], ["O", 0.95, 0.8061, 0.9655], ["O", 0.1331, 0.8695, 0.5615], ["O", 0.6277, 0.0771, 0.8253], ["O", 0.5264, 0.8859, 0.8064], ["O", 0.994, 0.8584, 0.7226], ["Al", 0.3959, 0.3585, 0.7607], ["O", 0.1519, 0.448, 0.6475], ["O", 0.9646, 0.4197, 0.5744], ["O", 0.3672, 0.8826, 0.462], ["Ti", 0.9539, 0.7728, 0.6054], ["Al", 0.5368, 0.252, 0.62], ["Al", 0.2928, 0.3664, 0.6333], ["O", 0.2929, 0.4913, 0.9462], ["O", 0.3837, 0.8952, 0.5708], ["O", 0.0338, 0.9593, 0.902], ["O", 0.3889, 0.2407, 0.6468], ["O", 0.8613, 0.8769, 0.459], ["O", 0.9045, 0.3451, 0.9846], ["O", 0.2008, 0.259, 0.4935], ["Al", 0.3025, 0.6366, 0.7433], ["Al", 0.0235, 0.422, 0.8401], ["Al", 0.804, 0.4088, 0.5864], ["O", 0.2556, 0.0278, 0.6323], ["Al", 0.5513, 0.2179, 0.8261], ["O", 0.0959, 0.5658, 0.8348], ["O", 0.025, 0.2384, 0.75], ["O", 0.5371, 0.9958, 0.9055], ["O", 0.4142, 0.7222, 0.9376], ["Al", 0.2927, 0.7694, 0.8412], ["O", 0.7745, 0.0455, 0.5227], ["O", 0.7796, 0.5289, 0.5468], ["O", 0.4781, 0.8816, 0.9817], ["O", 0.1816, 0.0889, 0.8029], ["O", 0.5389, 0.2758, 0.7749], ["O", 0.174, 0.1143, 0.8806], ["O", 0.6212, 0.573, 0.6696], ["Ti", 0.8598, 0.3143, 0.9283], ["O", 0.2231, 0.7146, 0.4948], ["O", 0.9132, 0.7475, 0.8794], ["O", 0.4101, 0.1445, 0.842], ["O", 0.7372, 0.5643, 0.7368], ["O", 0.7185, 0.7466, 0.5003], ["O", 0.2684, 0.977, 0.9481], ["O", 0.5256, 0.0365, 0.4948], ["Al", 0.6164, 0.9668, 0.7638], ["O", 0.4501, 0.6613, 0.7217], ["Al", 0.4089, 0.9009, 0.929], ["O", 0.5539, 0.4079, 0.6029], ["O", 0.9448, 0.6037, 0.7114], ["O", 0.3004, 0.2393, 0.7406], ["Al", 0.5257, 0.4794, 0.8375], ["O", 0.5876, 0.0856, 0.7293], ["O", 0.8091, 0.4376, 0.6432], ["O", 0.6104, 0.8975, 0.5632], ["O", 0.6919, 0.2621, 0.489], ["O", 0.2564, 0.6519, 0.589], ["O", 0.5879, 0.8257, 0.7336], ["O", 0.364, 0.5117, 0.6433], ["Al", 0.4892, 0.9901, 0.8499], ["Ti", 0.689, 0.1724, 0.5373], ["Al", 0.061, 0.3543, 0.6132], ["O", 0.9195, 0.4442, 0.7928], ["O", 0.099, 0.0934, 0.5665], ["Al", 0.6833, 0.0576, 0.9219], ["O", 0.5544, 0.6479, 0.5689], ["O", 0.3364, 0.7418, 0.7861], ["O", 0.7707, 0.9568, 0.9562], ["O", 0.1296, 0.1145, 0.9881], ["Al", 0.4689, 0.0227, 0.548], ["O", 0.9368, 0.3867, 0.8837], ["O", 0.6271, 0.111, 0.9832], ["O", 0.3799, 0.3885, 0.4612], ["Al", 0.2036, 0.2004, 0.5447], ["O", 0.368, 0.8837, 0.8703], ["O", 0.1555, 0.0676, 0.7066], ["O", 0.61, 0.6427, 0.9779], ["O", 0.5489, 0.147, 0.5755], ["Ti", 0.0031, 0.0022, 0.6841], ["O", 0.7708, 0.29, 0.7244], ["O", 0.6105, 0.3451, 0.8541], ["Al", 0.5753, 0.5467, 0.7284], ["Al", 0.051, 0.7167, 0.6978], ["Al", 0.7462, 0.8909, 0.5333], ["Al", 0.1169, 0.0741, 0.9316], ["Ti", 0.8934, 0.8758, 0.9151], ["O", 0.5024, 0.408, 0.7185], ["O", 0.9628, 0.971, 0.8153], ["Ti", 0.5147, 0.5578, 0.6226], ["O", 0.0285, 0.0129, 0.4892], ["O", 0.8678, 0.3784, 0.454], ["O", 0.3931, 0.4002, 0.8208], ["Ti", 0.7941, 0.5774, 0.6733], ["O", 0.1405, 0.8216, 0.8385], ["O", 0.1168, 0.6332, 0.9815], ["O", 0.1696, 0.3435, 0.8347], ["Al", 0.1728, 0.7166, 0.5478], ["Al", 0.4818, 0.8075, 0.6913], ["Al", 0.0211, 0.7096, 0.8412], ["O", 0.7639, 0.2579, 0.5814], ["Al", 0.6495, 0.6079, 0.5239], ["Al", 0.3821, 0.5806, 0.9131], ["O", 0.8898, 0.8783, 0.5597]]}, "definitions": "The barrier for holes is the channel's valence edge less the insulator's, and that for electrons is the insulator's conduction edge less the channel's. By our own rule, the glass's valence edge passes over one filled level for every 20 anions, which in oxides usually puts it 0.2 to 0.7 eV under the highest, and with nitrogen can put it further. Its conduction edge passes over up to as many empty levels that are spread over fewer than ten atoms.", "notes_on_the_results": {"why_null": "Most of this design's stacks have no gap, so charge can cross their interfaces and pin the line-up. The mean barriers are left null, as are those of each stack with no gap."}, "run_times": ["r²SCAN and HSE06 on the channel's crystal in our DFT code (8 atoms): 120 s on 16 vCPUs (Intel Xeon).", "melt, quench and vibrations of the glass with PET-MAD, 6 runs (117 atoms): 1,139 to 1,204 s each on 4 vCPUs (Intel Xeon).", "r²SCAN relaxation of the glass in our DFT code, 6 runs (117 atoms): 172 to 680 s each on 16 vCPUs (AMD EPYC, Intel Xeon).", "levels of the glass in our DFT code, once with HSE06 and twice with dielectric-dependent PBE0, 6 runs (117 atoms): 210 to 465 s each on 16 vCPUs (AMD EPYC).", "melt and quench of the insulator on the channel with PET-MAD, 10 runs (234 atoms): 665 to 1,582 s each on 16 vCPUs (AMD EPYC, Intel Xeon).", "r²SCAN relaxation of the stack in our DFT code, 10 runs (234 atoms): 103 to 419 s each on 16 vCPUs (AMD EPYC, Intel Xeon)."]}